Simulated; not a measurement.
{"formula": "FeSi4P4", "space_group": "P1", "property": "spin–orbit splittings at the band edges", "method": {"name": "r²SCAN with spin–orbit coupling", "program": "dft", "known_error": "In our tests on 11 semiconductors with no atom heavier than tellurium, r²SCAN's split-off energies were typically 5% under the measured ones (in Carrier and Wei, arXiv:cond-mat/0403409), while its gaps are usually too narrow, and its spin splittings have had only one test against measurement (Sakano et al., arXiv:1205.3005)."}, "notes": ["The bands, and so the gap, were made self-consistent with spin–orbit coupling, with no atom moved.", "Coordinates of k are in the reciprocal axes of the conventional cell.", "The remaining notes are on the crystal's structure and ground state.", "The gap in r²SCAN is typically 20 to 30% too narrow, by our tests."], "values": {"r²SCAN_gap_without_the_coupling_eV": 1.29, "r²SCAN_gap_with_the_coupling_eV": 1.27, "valence_top_at": "near k = (0, 0.01, 0.01)", "conduction_bottom_at": "near k = (0.08, 0.39, 0.5)", "valence_spin_splitting_meV": 1, "valence_spin_splitting_coefficient_α_eV_Å": "under 0.05", "conduction_spin_splitting_meV": 9}, "measured": ["Measured: band gap 1.18 eV (powder, diffuse reflectance)."], "structure": {"cell": {"a": 4.873, "b": 5.545, "c": 6.06, "alpha": 85.34, "beta": 68.37, "gamma": 70.38}, "sites": [["Fe", "1a", 0, 0, 0], ["Si", "1a", 0.2385, 0.3382, 0.4311], ["Si", "1a", 0.3459, 0.5999, 0.8853], ["Si", "1a", 0.681, 0.7771, 0.2165], ["Si", "1a", 0.8474, 0.9715, 0.6973], ["P", "1a", 0.1568, 0.0113, 0.3091], ["P", "1a", 0.3296, 0.2194, 0.7687], ["P", "1a", 0.6341, 0.3998, 0.1177], ["P", "1a", 0.7638, 0.6423, 0.5646]], "relaxed_in": "r²SCAN", "starting_structure": "a calculated one from the Materials Project"}, "ground_state": {"method": "r²SCAN", "program": "dft", "energy_above_hull_meV_per_atom": 0, "magnetic_order": "none"}, "notes_on_the_results": {"notes": ["Without the coupling, neither edge is a threefold level that lies clear of the other bands, so no split-off energy is given.", "Spins at the valence edge: the band's two branches lie 1.0 meV apart. The edge lies 0.017 Å⁻¹ from Γ, where time reversal makes them meet, and under 1 meV higher than the band there. Near Γ they have no splitting that is linear in k, or one with a coefficient under 0.05 eV Å.", "Spins at the conduction edge: the band's two branches lie 8.9 meV apart. The edge is a valley away from the k-points at which time reversal makes them meet, so it has no Rashba coefficient."]}, "run_times": {"this_property": ["r²SCAN+SOC single point with band energies (9 atoms, 75 k-points, with a search for the band edges): 2.1 min on 16 vCPUs (Intel Xeon)."]}}